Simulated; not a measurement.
{"formula": "BiRhF6", "space_group": "R-3", "property": "elastic stiffness", "method": {"name": "r²SCAN, from the stresses under strains of about 1% with the atoms relaxed, at 0 K", "program": "dft", "known_error": "In our tests of r²SCAN on semiconductors and insulators without moments, the bulk modulus was typically 6% from the measured one (167 crystals), and the shear modulus 4%, mostly too high (57)."}, "notes": ["The constants are the independent ones, in Voigt's notation, with x along a and y in the plane of a and b.", "The first three moduli are a polycrystal's, as Hill's means of Reuss's and Voigt's bounds, and they give the sound speeds and the Debye temperature. The hydrostatic bulk modulus is a single crystal's, in the limit of zero pressure. The minimum conductivity is Cahill's estimate of what vibrations alone would carry in the same solid fully disordered, at high temperature, and isn't the crystal's.", "An elastically stable crystal can still have unstable vibrations.", "The values leave out spin–orbit coupling.", "The remaining notes are on the crystal's structure and ground state.", "Without spin–orbit coupling, the gap in r²SCAN of a compound of Pb, Bi or Po can be far wider than the real one, as it is in PbTe and Bi₂Te₃.", "With spin–orbit coupling a gap in r²SCAN is usually too narrow, so it needn't be nearer the real one than the gap without."], "caution": "Some of these results are doubtful; see the notes after them.", "structure": {"cell": {"a": 5.232, "c": 14.912}, "sites": [["Bi", "3a", 0, 0, 0], ["Rh", "3b", 0, 0, 0.5], ["F", "18f", -0.0088, 0.3009, 0.5784]], "relaxed_in": "r²SCAN", "starting_structure": "a calculated one from the Alexandria database"}, "values": {"bulk_modulus_GPa": 26.0, "shear_modulus_GPa": 17.1, "young_modulus_GPa": 42.1, "poisson_ratio": 0.23, "elastically_stable": true, "elastic_constants_GPa": {"C11": 40.5, "C12": 6.9, "C13": 24.6, "C33": 61.7, "C44": 33.9, "C14": -13.9, "C15": -8.3}, "density_g_per_cm3": 6.0, "hydrostatic_bulk_modulus_GPa": 23.7, "bulk_modulus_bounds_GPa": [23.7, 28.3], "shear_modulus_bounds_GPa": [11.6, 22.7], "universal_anisotropy_index": 5.0, "bulk_over_shear_modulus": 1.52, "young_moduli_along_x_y_z_GPa": [21.9, 21.9, 36.2], "linear_compressibilities_along_x_y_z_per_TPa": [21.6, 21.6, -1.05], "longitudinal_sound_speed_km_per_s": 2.85, "transverse_sound_speed_km_per_s": 1.69, "mean_sound_speed_km_per_s": 1.87, "debye_temperature_K": 227, "minimum_lattice_thermal_conductivity_W_per_m_K": 0.58}, "ground_state": {"method": "r²SCAN", "program": "dft", "energy_above_hull_meV_per_atom": 53, "magnetic_order": "none"}, "notes_on_the_results": {"notes": ["The crystal is so anisotropic that its polycrystal's shear modulus, and what follows from that, is only a rough guide."]}, "run_times": {"this_property": ["r²SCAN relaxation in a fixed cell for the elastic constants, 4 runs (8 atoms, 196 k-points, 4 steps): 11 to 16 s each on 16 vCPUs (AMD EPYC), summing to 54 s.", "r²SCAN relaxation in a fixed cell for the elastic constants (8 atoms, 196 k-points, 3 steps): 14 s on 4 vCPUs (AMD EPYC).", "Together these used 15 vCPU-minutes."]}}